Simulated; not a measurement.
{"series": "Ions by the loss of Br from MCpBr2, in the gas", "what_changes": "the central atom, M", "about": "These values are gathered from the members' own records, and the series may have further members that aren't given here. A pair of members is compared in the methods that have both. The methods disagree on it if two put it in opposite orders, each by more than any stated margin, and it's otherwise too close to tell if one is within that margin. Signs are counted likewise. A percentage is null where the mean size is within the margin. Agreement between methods doesn't show that they're right.", "quantities": [{"quantity": "the threshold at 0 K of dissociative attachment, with the electron on what is lost, in eV", "methods_and_checks": ["A threshold is the least energy that an electron has to bring for the parts at rest, with no barrier or resonance calculated, and a negative one means that the step gives out energy. Single points in PySCF, in a triple-zeta basis with diffuse functions (quadruple zeta for CCSD(T)), on ωB97X-D3(BJ) structures, with a shared spin–orbit shift and, unless the value is vertical, zero-point energy. A member may never have been made. Each ion has the lowest form that any start reached. Other isomers weren't searched for, and may lie lower. Thresholds of attachment aren't checked against measurements."], "members": [{"member": "e⁻ + TiCpBr2 → TiCpBr + Br⁻", "ωB97M-V": 0.34, "PBE0-D3(BJ)": 0.48, "r²SCAN-D4": 0.6, "B2GP-PLYP-D3(BJ)": 0.62, "CCSD(T)": 0.6}, {"member": "e⁻ + ZrCpBr2 → ZrCpBr + Br⁻", "ωB97M-V": 1.19, "PBE0-D3(BJ)": 1.16, "r²SCAN-D4": 1.14, "B2GP-PLYP-D3(BJ)": 1.31, "CCSD(T)": 1.22}, {"member": "e⁻ + HfCpBr2 → HfCpBr + Br⁻", "note": "The methods disagree on the spin of HfCpBr: the triplet is lower in r²SCAN-D4, by up to 0.04 eV. The relaxed HfCpBr is taken as the singlet in every method. In ωB97M-V, HfCpBr is a mixture of spins (⟨S²⟩ is 0.48, against 0.00 for a pure singlet), and no energy is corrected for that.", "ωB97M-V": 1.21, "PBE0-D3(BJ)": 1.35, "r²SCAN-D4": 1.4, "B2GP-PLYP-D3(BJ)": 1.45, "CCSD(T)": 1.3}, {"member": "e⁻ + MoCpBr2 → MoCpBr + Br⁻", "ωB97M-V": 0.06, "PBE0-D3(BJ)": 0.14, "r²SCAN-D4": 0.19, "B2GP-PLYP-D3(BJ)": 0.07, "CCSD(T)": 0.05}], "agreement": {"margin": 0.05, "all methods": {"on_each_member's_sign": {"agree": 3, "disagree": 0, "too_close_to_tell": 1}, "on_each_pair's_order": {"agree": 5, "disagree": 0, "too_close_to_tell": 1}}, "PBE0-D3(BJ) against ωB97M-V": {"on_each_member's_sign": {"agree": 4, "disagree": 0}, "on_each_pair's_order": {"agree": 5, "disagree": 0, "too_close_to_tell": 1}, "mean_difference": 0.0825, "mean_absolute_difference_as_percent_of_the_mean_size": 13.9, "mean_absolute_difference_in_changes_between_members_as_percent_of_their_mean_size": 13.3}, "r²SCAN-D4 against ωB97M-V": {"on_each_member's_sign": {"agree": 4, "disagree": 0}, "on_each_pair's_order": {"agree": 5, "disagree": 0, "too_close_to_tell": 1}, "mean_difference": 0.132, "mean_absolute_difference_as_percent_of_the_mean_size": 22.5, "mean_absolute_difference_in_changes_between_members_as_percent_of_their_mean_size": 23.0}, "B2GP-PLYP-D3(BJ) against ωB97M-V": {"on_each_member's_sign": {"agree": 4, "disagree": 0}, "on_each_pair's_order": {"agree": 5, "disagree": 0, "too_close_to_tell": 1}, "mean_difference": 0.163, "mean_absolute_difference_as_percent_of_the_mean_size": 23.2, "mean_absolute_difference_in_changes_between_members_as_percent_of_their_mean_size": 21.6}, "CCSD(T) against ωB97M-V": {"on_each_member's_sign": {"agree": 3, "disagree": 0, "too_close_to_tell": 1}, "on_each_pair's_order": {"agree": 5, "disagree": 0, "too_close_to_tell": 1}, "mean_difference": 0.0925, "mean_absolute_difference_as_percent_of_the_mean_size": 13.9, "mean_absolute_difference_in_changes_between_members_as_percent_of_their_mean_size": 20.2}}}, {"quantity": "the threshold at 0 K of dissociative ionisation, in eV", "methods_and_checks": ["A threshold is the least energy that an electron has to bring for the parts at rest, with no barrier or resonance calculated, and a negative one means that the step gives out energy. Single points in PySCF, in a triple-zeta basis with diffuse functions (quadruple zeta for CCSD(T)), on ωB97X-D3(BJ) structures, with a shared spin–orbit shift and, unless the value is vertical, zero-point energy. A member may never have been made. Each ion has the lowest form that any start reached. Other isomers weren't searched for, and may lie lower. The check that follows covers only the members that are marked as within it. On 16 measured thresholds of dissociative ionisation (of halomethanes, three hydrides and three carbonyls), ωB97M-V is off by a mean of 0.25 eV (2.1%), which passes the limit of 3% that was set beforehand, as do its trends."], "members": [{"member": "e⁻ + TiCpBr2 → TiCpBr⁺ + Br + 2 e⁻", "ωB97M-V": 10.44, "PBE0-D3(BJ)": 10.52, "r²SCAN-D4": 10.68, "B2GP-PLYP-D3(BJ)": 10.6, "CCSD(T)": 10.67}, {"member": "e⁻ + ZrCpBr2 → ZrCpBr⁺ + Br + 2 e⁻", "ωB97M-V": 10.66, "PBE0-D3(BJ)": 10.75, "r²SCAN-D4": 10.9, "B2GP-PLYP-D3(BJ)": 10.88, "CCSD(T)": 10.89}, {"member": "e⁻ + HfCpBr2 → HfCpBr⁺ + Br + 2 e⁻", "ωB97M-V": 10.97, "PBE0-D3(BJ)": 11.0, "r²SCAN-D4": 11.13, "B2GP-PLYP-D3(BJ)": 11.1, "CCSD(T)": 11.08}, {"member": "e⁻ + MoCpBr2 → MoCpBr⁺ + Br + 2 e⁻", "ωB97M-V": 9.89, "PBE0-D3(BJ)": 9.85, "r²SCAN-D4": 9.94, "B2GP-PLYP-D3(BJ)": 9.84, "CCSD(T)": 9.89}], "agreement": {"margin": 0.05, "all methods": {"on_each_member's_sign": {"agree": 4, "disagree": 0}, "on_each_pair's_order": {"agree": 6, "disagree": 0}}, "PBE0-D3(BJ) against ωB97M-V": {"on_each_member's_sign": {"agree": 4, "disagree": 0}, "on_each_pair's_order": {"agree": 6, "disagree": 0}, "mean_difference": 0.04, "mean_absolute_difference_as_percent_of_the_mean_size": 0.6, "mean_absolute_difference_in_changes_between_members_as_percent_of_their_mean_size": 12.7}, "r²SCAN-D4 against ωB97M-V": {"on_each_member's_sign": {"agree": 4, "disagree": 0}, "on_each_pair's_order": {"agree": 6, "disagree": 0}, "mean_difference": 0.172, "mean_absolute_difference_as_percent_of_the_mean_size": 1.6, "mean_absolute_difference_in_changes_between_members_as_percent_of_their_mean_size": 18.8}, "B2GP-PLYP-D3(BJ) against ωB97M-V": {"on_each_member's_sign": {"agree": 4, "disagree": 0}, "on_each_pair's_order": {"agree": 6, "disagree": 0}, "mean_difference": 0.115, "mean_absolute_difference_as_percent_of_the_mean_size": 1.3, "mean_absolute_difference_in_changes_between_members_as_percent_of_their_mean_size": 24.3}, "CCSD(T) against ωB97M-V": {"on_each_member's_sign": {"agree": 4, "disagree": 0}, "on_each_pair's_order": {"agree": 6, "disagree": 0}, "mean_difference": 0.143, "mean_absolute_difference_as_percent_of_the_mean_size": 1.4, "mean_absolute_difference_in_changes_between_members_as_percent_of_their_mean_size": 23.4}}}, {"quantity": "the threshold at 0 K of dissociative attachment, with the electron on what remains, in eV", "methods_and_checks": ["A threshold is the least energy that an electron has to bring for the parts at rest, with no barrier or resonance calculated, and a negative one means that the step gives out energy. Single points in PySCF, in a triple-zeta basis with diffuse functions (quadruple zeta for CCSD(T)), on ωB97X-D3(BJ) structures, with a shared spin–orbit shift and, unless the value is vertical, zero-point energy. A member may never have been made. Each ion has the lowest form that any start reached. Other isomers weren't searched for, and may lie lower. Thresholds of attachment aren't checked against measurements."], "members": [{"member": "e⁻ + TiCpBr2 → TiCpBr⁻ + Br", "note": "The doublet of TiCpBr⁻ lies too close to its quartet to be sure of its spin.", "ωB97M-V": 3.04, "PBE0-D3(BJ)": 3.05, "r²SCAN-D4": 3.14, "B2GP-PLYP-D3(BJ)": 3.27, "CCSD(T)": 3.25}, {"member": "e⁻ + ZrCpBr2 → ZrCpBr⁻ + Br", "note": "The doublet of ZrCpBr⁻ lies too close to its quartet to be sure of its spin.", "ωB97M-V": 3.67, "PBE0-D3(BJ)": 3.51, "r²SCAN-D4": 3.51, "B2GP-PLYP-D3(BJ)": 3.77, "CCSD(T)": 3.62}, {"member": "e⁻ + HfCpBr2 → HfCpBr⁻ + Br", "ωB97M-V": 3.78, "PBE0-D3(BJ)": 3.94, "r²SCAN-D4": 4.0, "B2GP-PLYP-D3(BJ)": 3.92, "CCSD(T)": 3.72}, {"member": "e⁻ + MoCpBr2 → MoCpBr⁻ + Br", "ωB97M-V": 2.28, "PBE0-D3(BJ)": 2.59, "r²SCAN-D4": 2.71, "B2GP-PLYP-D3(BJ)": 2.24, "CCSD(T)": 2.22}], "agreement": {"margin": 0.05, "all methods": {"on_each_member's_sign": {"agree": 4, "disagree": 0}, "on_each_pair's_order": {"agree": 6, "disagree": 0}}, "PBE0-D3(BJ) against ωB97M-V": {"on_each_member's_sign": {"agree": 4, "disagree": 0}, "on_each_pair's_order": {"agree": 6, "disagree": 0}, "mean_difference": 0.08, "mean_absolute_difference_as_percent_of_the_mean_size": 5.0, "mean_absolute_difference_in_changes_between_members_as_percent_of_their_mean_size": 30.4}, "r²SCAN-D4 against ωB97M-V": {"on_each_member's_sign": {"agree": 4, "disagree": 0}, "on_each_pair's_order": {"agree": 6, "disagree": 0}, "mean_difference": 0.148, "mean_absolute_difference_as_percent_of_the_mean_size": 7.1, "mean_absolute_difference_in_changes_between_members_as_percent_of_their_mean_size": 36.8}, "B2GP-PLYP-D3(BJ) against ωB97M-V": {"on_each_member's_sign": {"agree": 4, "disagree": 0}, "on_each_pair's_order": {"agree": 6, "disagree": 0}, "mean_difference": 0.108, "mean_absolute_difference_as_percent_of_the_mean_size": 4.0, "mean_absolute_difference_in_changes_between_members_as_percent_of_their_mean_size": 16.6}, "CCSD(T) against ωB97M-V": {"on_each_member's_sign": {"agree": 4, "disagree": 0}, "on_each_pair's_order": {"agree": 6, "disagree": 0}, "mean_difference": 0.01, "mean_absolute_difference_as_percent_of_the_mean_size": 3.0, "mean_absolute_difference_in_changes_between_members_as_percent_of_their_mean_size": 16.0}}}]}